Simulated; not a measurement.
{"material": "amorphous Zn₄₅In₃₉W₁₆ oxide", "family": "amorphous oxide semiconductors", "design": {"base": "Zn", "second": "In", "second_percent": 39, "third": "W", "third_percent": 16, "fourth": null, "fourth_percent": 0}, "nominal_atomic_percent": {"In": 15.51, "O": 60.24, "W": 6.36, "Zn": 17.89}, "method": "One cell of this glass, which learned potentials quenched from the melt and DFT then relaxed. One cell's values scatter about the glass's. Springs kept the hot anions from pairing. So fast a quench leaves more disorder than a real glass has, and the composition may really crystallise or unmix. VASP then calculated the cells in r²SCAN+rVV10 at one k-point, without spin. A cell counts as relaxed if no force is over 0.15 eV/Å. A learned potential proposes how the ions follow a strain or a field, and directions in which it slides are pinned. That can leave one cell's modulus a fifth too high. The moduli are Voigt's averages, an upper bound. Neighbours are counted within 1.32 times the cation's usual distance to its three nearest anions, and their means are over the cations. The mean bond length averages each kind of bond's median. The formation energy is from the elements' crystals and molecules, whose runs had their own cutoff and k-meshes, with no correction. The electrons' responses are plain r²SCAN's. The spectrum is of independent electrons on a finer mesh, with the empty bands raised by HSE06's shift. Tauc's line is fitted where α is 30,000 to 200,000 per cm, and no gap is given where it ends well below the cells' lowest transitions. The index is at 633 nm, from ε∞ in a finite field, with that spectrum's dispersion.", "check_against_measurements": {"summary": "Against measurements on dense films and bulk glasses of oxides and oxynitrides, this method's mean error, and its root-mean-square error in a change, were: density 1% low and 5% (45 cases); Young's modulus 18% low and 21% (29 cases); index 1% high and 3% (34 cases); dielectric constant κ 3% low and 37% (76 cases); Tauc gap 13% low and 23% (31 cases, and 1 with no value). Over amorphous materials of all sorts, they were 1% high and 2% for 50 bond lengths, and 1% high and 13% for 53 coordination numbers. No formation energy or thermal conductivity was compared.", "properties": {"density": {"bar": "met", "least_change_taken_as_resolved": "12%"}, "Young's modulus": {"bar": "missed, with an error in a change of 21% (23% among films), against a bar of 11% and 64% for predicting no change", "least_change_taken_as_resolved": "26%"}, "refractive index": {"bar": "missed, with an error in a change of 4.1% among films, against a bar of 3.5% and 19% for predicting no change", "least_change_taken_as_resolved": "7%"}, "dielectric constant κ": {"bar": "missed, with an error in a change of 37% (45% among films), against a bar of 15% and 90% for predicting no change", "least_change_taken_as_resolved": "57%"}, "mean bond length": {"bar": "missed, with an error in a change of 2.7% among films, against a bar of 2% and 22% for predicting no change", "least_change_taken_as_resolved": "4%"}, "mean coordination number": {"bar": "missed, with an error in a change of 13% (15% among films), against a bar of 10% and 69% for predicting no change", "least_change_taken_as_resolved": "17%"}}}, "atoms_in_the_cell": {"In": 16, "O": 60, "W": 6, "Zn": 18}, "density_g_per_cm3": 6.6, "youngs_modulus_gpa": 86.805, "mean_coordination": 4.9, "mean_bond_length_angstrom": 2.043, "formation_energy_ev_per_atom": -1.815, "bulk_modulus_gpa": 94.263, "shear_modulus_gpa": 32.233, "failures": [], "structure_from_the_learned_potential": {"cubic_cell_side_angstrom": 10.897, "positions_angstrom": {"In": [[1.336, 3.771, 10.559], [8.772, 1.272, 0.815], [10.113, 4.06, 2.223], [3.122, 4.518, 7.84], [7.529, 7.028, 1.875], [10.205, 7.161, 4.24], [5.864, 1.908, 9.319], [1.951, 5.815, 2.459], [7.476, 1.508, 4.12], [1.695, 9.061, 2.016], [7.605, 4.428, 10.499], [1.29, 3.852, 5.23], [4.589, 7.698, 2.365], [6.269, 4.557, 7.535], [4.542, 4.477, 3.988], [7.079, 7.531, 9.682]], "O": [[9.214, 8.022, 2.67], [7.45, 3.509, 6.007], [7.891, 8.872, 8.319], [3.352, 3.64, 5.458], [9.036, 5.65, 5.254], [7.515, 3.29, 8.733], [4.607, 5.728, 7.04], [6.351, 5.693, 9.302], [8.577, 6.315, 10.875], [4.77, 3.058, 7.907], [0.874, 1.029, 9.788], [6.205, 0.034, 4.65], [2.359, 9.165, 9.739], [1.812, 0.204, 1.672], [2.834, 7.382, 1.155], [4.285, 0.32, 9.037], [3.421, 9.257, 3.362], [0.512, 5.401, 0.904], [8.316, 5.251, 2.713], [7.464, 8.696, 0.445], [9.603, 1.237, 8.107], [3.798, 0.308, 5.87], [4.053, 1.501, 2.694], [3.031, 5.007, 9.987], [0.786, 10.475, 4.682], [0.787, 6.649, 9.174], [5.662, 8.818, 6.167], [6.241, 3.258, 3.546], [7.14, 0.903, 2.134], [1.182, 7.657, 3.466], [10.474, 9.125, 8.274], [8.942, 3.277, 0.681], [10.858, 7.702, 6.148], [6.381, 8.575, 2.888], [6.983, 0.588, 10.478], [1.352, 5.275, 6.855], [6.835, 0.765, 7.7], [9.502, 10.572, 10.679], [0.272, 8.58, 0.514], [2.099, 2.63, 7.706], [1.404, 2.139, 3.688], [5.623, 6.202, 1.284], [4.578, 9.786, 0.689], [0.728, 2.82, 1.415], [5.789, 3.298, 0.201], [3.613, 6.384, 3.791], [8.53, 8.521, 5.663], [9.153, 6.469, 7.904], [5.024, 8.378, 9.108], [2.908, 2.337, 0.304], [6.327, 5.613, 4.605], [9.095, 0.655, 5.233], [0.084, 2.295, 5.877], [8.936, 3.084, 3.851], [3.297, 4.138, 2.216], [1.142, 0.183, 7.345], [0.027, 3.522, 8.968], [10.057, 0.842, 2.721], [2.764, 8.28, 6.571], [0.4, 5.056, 3.742]], "W": [[7.833, 4.622, 4.449], [4.059, 9.682, 9.875], [9.342, 8.155, 7.263], [2.361, 1.873, 1.96], [10.685, 1.015, 4.415], [0.514, 1.625, 8.16]], "Zn": [[0.363, 9.951, 9.917], [10.455, 6.801, 10.781], [4.478, 4.745, 0.518], [9.37, 9.151, 1.112], [8.143, 10.725, 9.045], [5.674, 10.656, 6.6], [4.649, 7.57, 6.964], [6.872, 8.975, 4.704], [3.662, 2.021, 6.591], [2.294, 6.866, 10.309], [8.179, 2.119, 7.208], [6.504, 10.188, 1.22], [5.737, 2.329, 1.865], [2.233, 10.126, 6.163], [1.377, 7.276, 7.406], [2.733, 7.878, 4.702], [4.364, 10.867, 3.98], [10.679, 5.2, 8.109]]}}, "structure_relaxed_by_dft": {"cubic_cell_side_angstrom": 10.85, "positions_angstrom": {"In": [[1.324, 3.765, 10.471], [8.736, 1.276, 0.8], [10.085, 4.046, 2.2], [3.113, 4.514, 7.79], [7.506, 6.995, 1.846], [10.161, 7.145, 4.251], [5.834, 1.901, 9.269], [1.943, 5.797, 2.455], [7.448, 1.52, 4.105], [1.678, 9.048, 2.06], [7.572, 4.409, 10.432], [1.27, 3.836, 5.209], [4.567, 7.688, 2.341], [6.262, 4.549, 7.474], [4.535, 4.463, 3.981], [7.059, 7.503, 9.621]], "O": [[9.169, 7.997, 2.677], [7.416, 3.451, 5.955], [7.811, 8.856, 8.231], [3.332, 3.614, 5.437], [9.042, 5.595, 5.267], [7.503, 3.282, 8.67], [4.596, 5.703, 6.97], [6.304, 5.675, 9.252], [8.544, 6.275, 10.822], [4.757, 3.068, 7.876], [0.88, 1.017, 9.766], [6.188, 0.047, 4.624], [2.337, 9.094, 9.68], [1.852, 0.218, 1.664], [2.817, 7.364, 1.164], [4.232, 0.34, 9.024], [3.411, 9.213, 3.381], [0.521, 5.381, 0.893], [8.299, 5.242, 2.712], [7.448, 8.66, 0.422], [9.548, 1.181, 8.107], [3.776, 0.309, 5.849], [4.064, 1.508, 2.686], [3.02, 5.008, 9.927], [0.772, 10.403, 4.641], [0.755, 6.586, 9.137], [5.591, 8.768, 6.052], [6.236, 3.278, 3.515], [7.12, 0.913, 2.131], [1.185, 7.619, 3.483], [10.401, 9.049, 8.292], [8.884, 3.278, 0.686], [10.82, 7.713, 6.147], [6.361, 8.564, 2.836], [6.941, 0.59, 10.44], [1.332, 5.253, 6.817], [6.783, 0.765, 7.664], [9.463, 10.526, 10.643], [0.285, 8.546, 0.545], [2.097, 2.622, 7.719], [1.351, 2.135, 3.657], [5.599, 6.152, 1.307], [4.556, 9.71, 0.697], [0.719, 2.798, 1.364], [5.761, 3.291, 0.176], [3.62, 6.35, 3.767], [8.497, 8.458, 5.597], [9.051, 6.424, 7.864], [5.012, 8.354, 9.026], [2.913, 2.339, 0.269], [6.321, 5.61, 4.622], [9.045, 0.657, 5.246], [0.094, 2.264, 5.884], [8.938, 3.064, 3.835], [3.252, 4.085, 2.22], [1.129, 0.15, 7.321], [10.821, 3.488, 8.913], [9.984, 0.806, 2.702], [2.76, 8.242, 6.578], [0.396, 5.037, 3.724]], "W": [[7.818, 4.602, 4.436], [4.033, 9.634, 9.831], [9.277, 8.119, 7.231], [2.379, 1.909, 1.939], [10.63, 1.004, 4.39], [0.51, 1.607, 8.128]], "Zn": [[0.368, 9.908, 9.894], [10.407, 6.788, 10.748], [4.454, 4.732, 0.486], [9.34, 9.14, 1.143], [8.109, 10.681, 9.008], [5.658, 10.584, 6.567], [4.649, 7.55, 6.984], [6.869, 8.958, 4.652], [3.662, 2.005, 6.591], [2.253, 6.852, 10.279], [8.172, 2.08, 7.154], [6.485, 10.133, 1.254], [5.724, 2.328, 1.834], [2.219, 10.072, 6.122], [1.37, 7.249, 7.407], [2.756, 7.816, 4.718], [4.351, 10.824, 3.964], [10.583, 5.166, 8.04]]}}, "run_times": ["melt and quench on the learned potential PET-MAD-S 1.6 (with VASP's single points, to correct its pressure), 6 runs (99 to 104 atoms): 2,214 to 6,731 s each on 16 vCPUs (AMD EPYC, Intel Xeon).", "r²SCAN+rVV10 relaxation in VASP, 6 runs (99 to 104 atoms): 1,988 to 5,822 s each on 16 vCPUs (AMD EPYC, Intel Xeon).", "r²SCAN response to a field in VASP, 4 runs (99 to 104 atoms): 1,500 to 3,388 s each on 16 vCPUs (AMD EPYC, Intel Xeon).", "r²SCAN+rVV10 force constants in VASP, 4 runs (99 to 104 atoms): 1,430 to 2,300 s each on 16 vCPUs (AMD EPYC).", "r²SCAN+rVV10 elastic constants in VASP, 6 runs (99 to 104 atoms): 2,301 to 4,635 s each on 16 vCPUs (AMD EPYC, Intel Xeon).", "HSE06 levels in VASP, 4 runs (99 to 104 atoms): 201 to 345 s each on 16 vCPUs (Intel Xeon).", "r²SCAN optical spectrum in VASP, 4 runs (99 to 104 atoms): 1,492 to 3,108 s each on 16 vCPUs (AMD EPYC)."]}